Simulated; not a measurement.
{"series": "Capture at the levels of Ba_Hf–Ta_Hf in monoclinic HfO₂", "what_changes": "the charge", "about": "These values are gathered from the members' own records, and the series may have further members that aren't given here. A pair of members is compared in the methods that have both. The methods disagree on it if two put it in opposite orders, each by more than any stated margin, and it's otherwise too close to tell if one is within that margin. Signs are counted likewise. A percentage is null where the mean size is within the margin. Agreement between methods doesn't show that they're right.", "quantities": [{"quantity": "the level above the valence band, in eV", "methods_and_checks": ["DFT, in supercells of 120 to 224 sites, with the screened hybrid HSE06, r²SCAN with 1/ε∞ of exact exchange (DD-r²SCAN), the middle-range hybrid HISS and plain r²SCAN. Each has its own band edges and its own curves, along the line between the two charges' minima. A small v is a vacancy. HSE06's levels passed their lab check, missing 55 measured ones, mostly in Si, Ge and GaN, by 0.13 eV on average (10% of the gap), while HISS's and r²SCAN's failed it. HSE06's differences within a host missed by 0.14 eV, nearly their own mean size, its only three in oxides were about 0.4 eV too shallow, and no gate oxide or silicon nitride was checked."], "members": [{"member": "(+2/+1)", "note": "Its own record has further notes. It's outside the gap in r²SCAN.", "HSE06": 0.54, "HISS": 1.01, "r²SCAN": -0.08}, {"member": "(+1/0)", "note": "0 is never the stable charge. Its own record has further notes.", "HSE06": 1.46, "DD-r²SCAN": 1.77, "HISS": 2.06, "r²SCAN": 0.51}, {"member": "(0/-1)", "note": "0 is never the stable charge. Its own record has further notes.", "HSE06": 1.4, "DD-r²SCAN": 1.88, "HISS": 1.86, "r²SCAN": 0.75}, {"member": "(-1/-2)", "HSE06": 5.0, "DD-r²SCAN": 5.4, "HISS": 5.56, "r²SCAN": 4.23}, {"member": "(-2/-3)", "note": "Its own record has further notes. It's outside the gap in r²SCAN.", "HSE06": 5.65, "DD-r²SCAN": 6.08, "HISS": 6.35, "r²SCAN": 4.77}]}, {"quantity": "the mean of the two charges' relaxation energies, in eV", "methods_and_checks": ["DFT, in supercells of 120 to 224 sites, with the screened hybrid HSE06, r²SCAN with 1/ε∞ of exact exchange (DD-r²SCAN), the middle-range hybrid HISS and plain r²SCAN. Each has its own band edges and its own curves, along the line between the two charges' minima. A small v is a vacancy. These missed their lab check: 20 in HSE06, mostly in GaN, were too large by 0.17 eV on average (53% of their mean), as an offset and not a factor, though changes within a host were good to 28%."], "members": [{"member": "(+2/+1)", "note": "Its own record has further notes. HSE06's, DD-r²SCAN's and r²SCAN's rest on an extended curve.", "HSE06": 1.29, "DD-r²SCAN": 1.38, "HISS": 1.46}, {"member": "(+1/0)", "note": "0 is never the stable charge. Its own record has further notes. In r²SCAN the relaxation energy of Ba_Hf–Ta_Hf(+1) is from a calculated point that the curves leave out, where the carrier has partly spread.", "HSE06": 3.11, "DD-r²SCAN": 3.24, "HISS": 3.6}, {"member": "(0/-1)", "note": "0 is never the stable charge. Its own record has further notes. r²SCAN's rests on an extended curve.", "HSE06": 1.42, "DD-r²SCAN": 1.51, "HISS": 1.59, "r²SCAN": 1.18}, {"member": "(-1/-2)", "note": "r²SCAN's rests on an extended curve.", "HSE06": 0.92, "HISS": 1.04, "r²SCAN": 0.81}, {"member": "(-2/-3)", "note": "Its own record has further notes. HSE06's and r²SCAN's rest on an extended curve.", "HSE06": 0.77, "DD-r²SCAN": 0.84, "HISS": 0.87, "r²SCAN": 0.67}]}, {"quantity": "the classical barrier to capturing an electron, in eV, where the level is in the gap and the curves give one under 2.5", "methods_and_checks": ["DFT, in supercells of 120 to 224 sites, with the screened hybrid HSE06, r²SCAN with 1/ε∞ of exact exchange (DD-r²SCAN), the middle-range hybrid HISS and plain r²SCAN. Each has its own band edges and its own curves, along the line between the two charges' minima. A small v is a vacancy. These missed their lab check: half of 16 in HSE06 were 0.12 to 2.3 eV where the measured activation energy is under 0.09, so a high one doesn't show that the real capture is slow."], "members": [{"member": "(+2/+1)", "note": "Its own record has further notes. HSE06's rests on an extended curve."}, {"member": "(+1/0)", "note": "0 is never the stable charge. Its own record has further notes. HSE06's, DD-r²SCAN's and r²SCAN's rest on an extended curve.", "HSE06": 0.01, "DD-r²SCAN": 0.04, "r²SCAN": 0.02}, {"member": "(0/-1)", "note": "0 is never the stable charge. Its own record has further notes."}, {"member": "(-1/-2)", "note": "DD-r²SCAN's rests on an extended curve.", "HSE06": 0.01, "DD-r²SCAN": 0.01, "HISS": 0.0, "r²SCAN": 0.06}, {"member": "(-2/-3)", "note": "Its own record has further notes.", "DD-r²SCAN": 0.03}]}, {"quantity": "the classical barrier to capturing a hole, in eV, where the level is in the gap and the curves give one under 2.5", "methods_and_checks": ["DFT, in supercells of 120 to 224 sites, with the screened hybrid HSE06, r²SCAN with 1/ε∞ of exact exchange (DD-r²SCAN), the middle-range hybrid HISS and plain r²SCAN. Each has its own band edges and its own curves, along the line between the two charges' minima. A small v is a vacancy. These missed their lab check: half of 16 in HSE06 were 0.12 to 2.3 eV where the measured activation energy is under 0.09, so a high one doesn't show that the real capture is slow."], "members": [{"member": "(+2/+1)", "note": "Its own record has further notes. HSE06's and DD-r²SCAN's rest on an extended curve.", "HSE06": 0.08, "DD-r²SCAN": 0.01, "HISS": 0.03}, {"member": "(+1/0)", "note": "0 is never the stable charge. Its own record has further notes."}, {"member": "(0/-1)", "note": "0 is never the stable charge. Its own record has further notes. HSE06's, DD-r²SCAN's, HISS's and r²SCAN's rest on an extended curve.", "HSE06": 0.01, "HISS": 0.06, "r²SCAN": 0.01}, {"member": "(-1/-2)", "note": "HSE06's is over 2.5."}, {"member": "(-2/-3)", "note": "Its own record has further notes. HSE06's is over 2.5."}]}]}